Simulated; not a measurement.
{"formula": "Sc2S3", "space_group": "Fddd", "property": "band gap under pressure", "method": {"name": "r²SCAN, from cells of slightly less and more volume with the shape and atoms relaxed, at 0 K", "program": "dft", "known_error": "In our tests of r²SCAN on nine mostly stiff crystals without moments, the gap's dE/d ln V was on average 1.0 eV from the measured one and its dE/dP 7 meV per GPa, though a soft crystal's error per GPa can be many times that."}, "notes": ["The remaining notes are on the crystal's structure and ground state.", "The gap in r²SCAN is typically 20 to 30% too narrow, by our tests."], "structure": {"origin_choice": 2, "cell": {"a": 7.413, "b": 10.42, "c": 22.12}, "sites": [["Sc", "16g", 0.125, 0.125, 0.0414], ["Sc", "16g", 0.125, 0.125, 0.3774], ["S", "16e", 0.3653, 0.125, 0.125], ["S", "32h", 0.1166, 0.3702, 0.2056]], "relaxed_in": "r²SCAN", "starting_structure": "a calculated one from the Materials Project"}, "values": {"gap_slope_with_pressure_meV_per_GPa": -54.6, "gap_slope_with_log_volume_eV": 3.36, "least_direct_gap_slope_with_log_volume_eV": 3.57, "hydrostatic_bulk_modulus_GPa": 61.4}, "ground_state": {"method": "r²SCAN", "program": "dft", "energy_above_hull_meV_per_atom": 0, "band_gap_eV": 1.38, "magnetic_order": "none"}, "notes_on_the_results": {"notes": ["With 2% less and more volume (steps of 0.02 in ln V), and the shape and atoms relaxed, the pressure changes by +1.28 and −1.18 GPa, which is a bulk modulus of 61.4 GPa. Each 1% of volume changes a by 0.37%, b by 0.34% and c by 0.29%.", "The r²SCAN gap changes by −69 meV when squeezed and by +65 meV when stretched, so dE/d ln V is 3.36 eV and dE/dP is −54.6 meV per GPa.", "The least direct gap changes by −73 meV when squeezed and by +69 meV when stretched, so its dE/d ln V is 3.57 eV and its dE/dP is −58.2 meV per GPa."]}, "run_times": {"this_property": ["r²SCAN relaxation in a fixed cell, 6 runs (20 atoms, 96 k-points): from 32 s (3 steps) to 1.9 min (6 steps) on 16 vCPUs, summing to 5.9 min.", "r²SCAN single point with band energies, 3 runs (20 atoms, bands at 22 k-points): from 4 s to 10 s (both of those: 24 k-points) on 16 vCPUs (AMD EPYC), summing to 19 s.", "Together these used 99 vCPU-minutes."]}}